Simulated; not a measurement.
{"material": "amorphous SiO₂/largely crystalline HfO₂ with an oxide layer of Ca, at 3.6×10¹⁴ cations/cm²", "family": "thinner and thicker dipole layers between amorphous silica and largely crystalline hafnia", "design": {"dopant": "Ca", "codopant": null, "share": 50, "cations": 4}, "added_cations_1e14_per_cm2": {"Ca": 3.63}, "method": "Learned potentials made this structure. NEP89 quenched the two films, and PET-MAD relaxed them, and then, with every mass set to 25 u, melted the middle of the stack at 5000 K, held it at 3200 K for 4.5 ps, cooled it to 1400 K in 9 ps and then to 100 K, and relaxed it. r²SCAN at 500 eV (PAW, Γ point, dipole correction) then relaxed it for up to 12 steps, towards 0.12 eV/Å. Atoms tagged 0 stayed where the potentials put them, and those tagged 2 moved as one body. The undoped stacks' and crystalline oxides' values were calculated beforehand in the DFT code, with the same PAW files. A threshold shift is the vacuum step of a blank, which is the same stack with a layer of HfO₂, less this stack's. The blank's layer has as many cations as this one. What HSE06 adds to the blank is taken from a blank with eight. No cell was tested for whether bonds still join the silica to the hafnia.", "check_against_measurements": "At this dose the method failed its check. With La, Al and Y, mean shifts from the blank were 0.165 V off, where predicting no shift gives 0.166, though the three came out in the measured order. From the stack with no layer, which wasn't the check's zero, they were 0.05 V off. The measured values were interpolated or scaled from other doses, and the other elements and quantities are unchecked at this one. No measured shift was compared for Ca.", "limits": "There is no silicon channel, gate metal or fixed charge, and the layer was put at the interface by hand. The potentials have no explicit long-range electrostatics. PET-MAD's energies favour large dipoles more than r²SCAN's do, so it probably exaggerates differences between layers. The slab's free faces can set its gap. The melt's height is fixed by an assumed volume for each oxide, which the added thickness mostly repeats.", "note": "This is one small glass. Its step scatters from glass to glass by 0.6 to 1.2 V, depending on the layer, so only the mean of many is a prediction. A state's shares are as the DFT code divides it among the atoms, and another division would give other shares.", "zero_of_the_shifts": "The blank only adds HfO₂ to HfO₂, which should shift nothing, yet its vacuum step lies 0.21 ± 0.05 V from that of the stack with no layer, for an unknown cause. So the zero of these shifts is unsure by about that much, and those from the blank were mostly more negative than the measured ones.", "threshold_shift_of_all_cells_V": {"mean": -0.455, "standard_error": 0.08, "cells": 128, "mean_from_the_stack_with_no_layer": -0.241}, "r2SCAN": {"vacuum_step_hafnia_less_silica_eV": -0.21, "slab_gap_eV": 3.884, "highest_filled_state_shares": {"O": 0.94, "Si": 0.0, "Hf": 0.06, "Ca": 0.0}, "lowest_empty_state_shares": {"O": 0.62, "Si": 0.09, "Hf": 0.07, "Ca": 0.21}, "threshold_shift_V": -1.204, "largest_force_left_eV_per_angstrom": 0.828, "dopants": {"Ca": {"effective_coordination_number": 4.0, "oxygen_bond_angstrom": 2.312, "share_of_its_oxygens_on_Si": 0.5, "share_of_its_oxygens_on_Hf": 0.69}}, "Si_O_Si_bridges": 43, "oxygens_on_one_Si": 10, "O_O_bonds": 0}, "structure_from_the_learned_potentials": {"cell_angstrom": [10.5, 10.5, 27.0], "elements": "O O O O O Si Si Si Si O Si Si O O O O O O O O Si Si O O Si Si O O O O Si O O Si Si O O Si O O Si Si Si Si O Si O O O O O O Si Si O O O Si O O O O O Si O O O O O Si O O Hf O Hf Hf Hf Hf O O O O O O O O O O O Hf O O O O O O O O O O O O O O Hf Hf Hf O O O O O Hf Hf Hf O O O O O Hf Hf Hf Hf Hf Hf O Hf O Hf Hf O O O O O Hf Hf O O Hf O O O Ca O O O Ca O Ca Ca", "tags": "01101001111001001110010101100011110000111111101110000111000000000011100122111121112121122122212112121221121221212121121212212222112211112122211211111111", "positions_angstrom": [[1.5, 6.109, 8.375], [10.005, 2.232, 11.549], [10.208, 10.047, 11.727], [9.453, 1.032, 5.048], [8.01, 7.107, 12.277], [4.208, 8.184, 6.054], [9.647, 2.476, 5.843], [9.372, 6.603, 11.58], [0.654, 8.96, 12.516], [5.914, 9.107, 8.933], [7.791, 4.044, 9.325], [3.072, 6.487, 8.242], [7.533, 4.379, 7.745], [9.687, 4.984, 11.998], [8.498, 3.562, 5.43], [2.8, 2.696, 7.368], [2.254, 1.724, 9.65], [1.359, 3.859, 11.086], [3.156, 2.073, 12.071], [9.347, 2.106, 7.406], [7.524, 4.675, 6.158], [10.234, 3.749, 11.006], [7.769, 8.031, 7.487], [3.838, 3.914, 10.284], [6.704, 9.218, 7.517], [0.289, 7.138, 8.748], [6.011, 6.586, 14.396], [3.265, 4.152, 5.283], [8.193, 6.123, 5.774], [9.105, 8.671, 5.247], [2.7, 2.916, 10.702], [4.834, 1.349, 13.986], [9.205, 0.542, 9.57], [6.63, 1.744, 11.014], [9.963, 10.041, 5.56], [0.976, 9.902, 5.04], [5.645, 8.907, 6.332], [2.952, 1.328, 8.232], [5.654, 0.49, 10.765], [3.911, 1.852, 16.869], [4.468, 2.558, 12.968], [2.538, 8.354, 10.282], [9.367, 0.796, 11.161], [2.798, 0.688, 16.925], [9.74, 6.744, 9.956], [2.338, 2.895, 5.811], [7.859, 0.994, 11.871], [3.366, 6.977, 9.842], [7.121, 5.075, 10.309], [3.351, 7.867, 7.407], [0.69, 3.065, 5.679], [9.98, 10.101, 7.182], [4.397, 5.188, 5.921], [4.932, 10.198, 9.576], [3.581, 9.548, 10.112], [4.106, 4.019, 13.51], [5.934, 4.643, 5.718], [2.359, 10.478, 5.656], [3.961, 5.355, 7.49], [3.424, 9.337, 5.234], [2.252, 0.192, 7.288], [2.692, 1.472, 5.061], [4.458, 0.77, 8.496], [8.807, 7.499, 6.38], [10.143, 7.243, 7.244], [4.354, 6.725, 5.307], [1.157, 8.397, 9.407], [9.433, 3.91, 9.614], [7.2, 2.512, 9.719], [9.003, 0.622, 7.964], [7.481, 0.161, 7.534], [0.966, 9.56, 13.966], [3.968, 4.944, 21.531], [5.118, 3.193, 21.956], [7.887, 8.419, 17.88], [5.688, 6.4, 16.394], [0.026, 6.652, 16.373], [10.315, 10.178, 15.637], [10.368, 3.202, 21.96], [6.874, 10.128, 18.419], [3.374, 9.792, 16.225], [6.682, 3.016, 18.133], [2.676, 3.2, 21.906], [5.825, 2.763, 11.988], [5.439, 4.944, 20.142], [9.199, 7.03, 14.941], [9.236, 9.88, 17.406], [5.438, 8.446, 20.139], [10.365, 10.201, 21.954], [7.026, 0.762, 14.412], [7.923, 10.2, 21.905], [7.965, 8.449, 19.948], [5.439, 1.447, 20.137], [1.736, 5.549, 15.896], [2.673, 10.197, 21.902], [9.676, 4.768, 16.442], [1.55, 3.518, 17.958], [2.717, 1.452, 19.947], [0.88, 8.535, 16.471], [2.716, 8.451, 19.942], [6.118, 9.524, 13.812], [5.115, 10.196, 21.952], [5.113, 6.694, 21.954], [8.616, 9.888, 14.494], [7.46, 7.969, 14.143], [1.304, 10.202, 20.429], [5.661, 2.932, 16.355], [7.966, 4.948, 19.95], [10.364, 6.698, 21.956], [0.228, 3.428, 14.572], [7.922, 6.702, 21.905], [6.886, 8.124, 16.192], [6.557, 3.196, 20.43], [8.073, 1.219, 17.775], [1.307, 3.202, 20.431], [1.383, 1.124, 16.138], [6.681, 6.586, 18.284], [7.968, 1.452, 19.949], [6.92, 2.819, 14.622], [7.925, 3.2, 21.907], [2.719, 5.103, 17.628], [3.966, 8.445, 21.528], [9.216, 8.449, 21.533], [8.24, 4.809, 17.882], [6.553, 6.696, 20.43], [9.219, 4.948, 21.534], [2.672, 6.701, 21.898], [3.971, 1.446, 21.53], [1.501, 6.697, 18.267], [0.186, 2.931, 16.486], [6.554, 10.197, 20.43], [0.188, 8.451, 20.143], [6.614, 0.995, 16.322], [9.228, 2.964, 18.053], [9.296, 1.462, 16.011], [3.934, 7.097, 17.22], [9.22, 1.451, 21.534], [2.535, 8.451, 17.699], [0.189, 1.455, 20.143], [2.717, 4.946, 19.945], [1.302, 6.7, 20.427], [2.125, 10.379, 18.245], [9.204, 6.781, 17.893], [0.188, 4.95, 20.141], [8.535, 4.471, 14.415], [2.159, 8.645, 11.858], [4.462, 4.599, 16.72], [7.005, 4.809, 16.294], [1.901, 4.514, 13.798], [0.034, 7.464, 12.367], [3.84, 9.825, 14.002], [5.274, 5.108, 11.416]]}, "structure_after_r2SCAN": {"cell_angstrom": [10.5, 10.5, 27.0], "elements": "O O O O O Si Si Si Si O Si Si O O O O O O O O Si Si O O Si Si O O O O Si O O Si Si O O Si O O Si Si Si Si O Si O O O O O O Si Si O O O Si O O O O O Si O O O O O Si O O Hf O Hf Hf Hf Hf O O O O O O O O O O O Hf O O O O O O O O O O O O O O Hf Hf Hf O O O O O Hf Hf Hf O O O O O Hf Hf Hf Hf Hf Hf O Hf O Hf Hf O O O O O Hf Hf O O Hf O O O Ca O O O Ca O Ca Ca", "tags": "01101001111001001110010101100011110000111111101110000111000000000011100122111121112121122122212112121221121221212121121212212222112211112122211211111111", "positions_angstrom": [[1.5, 6.109, 8.375], [10.055, 2.182, 11.417], [10.253, 10.006, 11.685], [9.453, 1.032, 5.048], [7.878, 6.955, 11.943], [4.208, 8.184, 6.054], [9.647, 2.476, 5.843], [9.312, 6.483, 11.429], [0.623, 8.821, 12.411], [5.894, 9.079, 8.916], [7.767, 3.956, 9.296], [3.072, 6.487, 8.242], [7.533, 4.379, 7.745], [9.628, 4.887, 11.882], [8.498, 3.562, 5.43], [2.8, 2.696, 7.368], [2.324, 1.765, 9.664], [1.323, 3.925, 10.877], [3.009, 2.321, 12.139], [9.347, 2.106, 7.406], [7.524, 4.675, 6.158], [10.218, 3.705, 10.878], [7.769, 8.031, 7.487], [3.902, 4.012, 10.332], [6.704, 9.218, 7.517], [0.284, 7.118, 8.722], [5.739, 6.208, 13.859], [3.265, 4.152, 5.283], [8.193, 6.123, 5.774], [9.105, 8.671, 5.247], [2.723, 3.045, 10.641], [4.746, 0.992, 13.766], [9.233, 0.467, 9.541], [6.613, 1.674, 10.967], [9.963, 10.041, 5.56], [0.976, 9.902, 5.04], [5.645, 8.907, 6.332], [2.952, 1.328, 8.232], [5.642, 0.41, 10.758], [3.616, 1.37, 16.521], [4.498, 2.341, 12.955], [2.525, 8.31, 10.238], [9.408, 0.739, 11.118], [2.53, 0.188, 16.651], [9.703, 6.636, 9.832], [2.338, 2.895, 5.811], [7.886, 0.943, 11.794], [3.384, 6.968, 9.81], [7.107, 4.892, 10.364], [3.351, 7.867, 7.407], [0.69, 3.065, 5.679], [9.98, 10.101, 7.182], [4.397, 5.188, 5.921], [4.902, 10.16, 9.558], [3.522, 9.542, 10.055], [4.301, 3.574, 13.989], [5.934, 4.643, 5.718], [2.359, 10.478, 5.656], [3.961, 5.355, 7.49], [3.424, 9.337, 5.234], [2.252, 0.192, 7.288], [2.692, 1.472, 5.061], [4.458, 0.77, 8.496], [8.807, 7.499, 6.38], [10.143, 7.243, 7.244], [4.354, 6.725, 5.307], [1.13, 8.379, 9.386], [9.411, 3.843, 9.5], [7.209, 2.4, 9.655], [9.003, 0.622, 7.964], [7.481, 0.161, 7.534], [0.987, 9.308, 13.871], [3.688, 4.356, 21.126], [4.838, 2.605, 21.551], [7.644, 7.863, 17.508], [5.414, 5.876, 15.937], [-0.218, 6.038, 16.037], [10.179, 9.64, 15.428], [10.088, 2.615, 21.555], [6.572, 9.546, 18.011], [3.134, 9.306, 15.957], [6.421, 2.513, 17.709], [2.396, 2.613, 21.502], [5.74, 2.688, 11.888], [5.158, 4.357, 19.737], [8.969, 6.4, 14.571], [8.973, 9.354, 17.111], [5.157, 7.858, 19.734], [10.084, 9.614, 21.55], [7.212, 0.332, 14.217], [7.642, 9.612, 21.5], [7.684, 7.862, 19.543], [5.159, 0.86, 19.732], [1.49, 4.903, 15.576], [2.393, 9.61, 21.497], [9.382, 4.192, 16.104], [1.26, 2.932, 17.614], [2.437, 0.865, 19.542], [0.625, 7.919, 16.123], [2.435, 7.864, 19.538], [6.162, 9.22, 13.512], [4.835, 9.609, 21.547], [4.833, 6.107, 21.55], [8.652, 9.251, 14.172], [7.322, 7.559, 13.835], [1.023, 9.615, 20.024], [5.351, 2.439, 15.834], [7.686, 4.361, 19.545], [10.084, 6.111, 21.551], [0.009, 2.87, 14.251], [7.641, 6.115, 21.5], [6.638, 7.577, 15.811], [6.277, 2.609, 20.025], [7.737, 0.689, 17.417], [1.026, 2.615, 20.026], [1.103, 0.652, 15.904], [6.39, 6.014, 17.856], [7.688, 0.864, 19.544], [6.913, 2.332, 14.257], [7.645, 2.612, 21.502], [2.468, 4.495, 17.31], [3.686, 7.858, 21.123], [8.936, 7.862, 21.128], [7.881, 4.231, 17.467], [6.272, 6.109, 20.026], [8.939, 4.361, 21.129], [2.392, 6.114, 21.493], [3.691, 0.858, 21.126], [1.26, 6.11, 17.888], [-0.127, 2.377, 16.164], [6.274, 9.61, 20.025], [-0.093, 7.864, 19.738], [6.316, 0.515, 15.963], [8.942, 2.382, 17.678], [8.924, 0.886, 15.552], [3.657, 6.59, 16.702], [8.94, 0.864, 21.129], [2.286, 7.878, 17.336], [-0.091, 0.868, 19.738], [2.437, 4.359, 19.54], [1.022, 6.113, 20.022], [1.788, 9.795, 17.879], [8.933, 6.222, 17.495], [-0.093, 4.363, 19.736], [8.423, 4.026, 14.035], [2.147, 8.516, 11.801], [4.283, 4.093, 16.547], [6.728, 4.32, 15.811], [1.874, 3.75, 13.658], [-0.078, 7.387, 12.213], [3.915, 9.411, 13.853], [5.373, 5.209, 11.608]]}, "run_times": ["melt and quench of 2 cells with the learned potential PET-MAD, 64 runs (152 atoms): 1,801 to 5,402 s each on 4 vCPUs (AMD EPYC, Intel Xeon).", "r²SCAN relaxation, 128 runs (152 atoms): 85 to 883 s each on 16 vCPUs (AMD EPYC, Intel Xeon).", "HSE06 single point, 4 runs (152 atoms): 352 to 643 s each on 16 vCPUs (AMD EPYC, Intel Xeon)."]}